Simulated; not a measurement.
{"formula": "RbHg3F7", "space_group": "C2/m", "property": "effective masses", "method": {"name": "r²SCAN without spin–orbit coupling or phonons, as the bare bands' conductivity masses, averaged over each edge's carriers at 300 K", "program": "The DFT code and BoltzTraP2 26.3.1"}, "notes": ["A carrier's mass is the harmonic mean over directions.", "The distance to the next band is the least at one k-point, among the states within 0.1 eV of the edge.", "Spin–orbit coupling on its heavy atoms can change the masses markedly.", "Coordinates of k are in the reciprocal axes of the conventional cell.", "The remaining notes are on the crystal's structure and ground state.", "The gap of a halide in r²SCAN is typically 25 to 35% too narrow, by our tests.", "With spin–orbit coupling a gap in r²SCAN is usually too narrow, so it needn't be nearer the real one than the gap without."], "caution": "Some of these results are doubtful; see the notes after them.", "structure": {"cell": {"a": 7.569, "b": 8.408, "c": 6.154, "beta": 113.11}, "sites": [["Rb", "2a", 0, 0, 0], ["Hg", "2b", 0, 0.5, 0], ["Hg", "4h", 0, 0.2669, 0.5], ["F", "2c", 0, 0, 0.5], ["F", "4i", 0.3765, 0, 0.2741], ["F", "8j", 0.1654, 0.2882, 0.2459]], "relaxed_in": "r²SCAN", "starting_structure": "a calculated one from the Alexandria database"}, "values": {"electron_mass_mₑ": 0.44, "electron_masses_by_direction_mₑ": {"along b": 0.4, "at 10° from [10−1]": 0.46, "at 3° from [101]": 0.48}, "electron_density_of_states_mass_mₑ": 0.44, "effective_density_of_conduction_states_at_300_K_per_cm3": 7.2e+18, "conduction_bottom_at": "Γ", "distance_to_the_next_conduction_band_eV": 3.6, "hole_mass_mₑ": 3.7, "hole_masses_by_direction_mₑ": {"along b": 2.8, "at 13° from the normal to the ab plane": 3.3, "at 13° from a": 7.2}, "hole_density_of_states_mass_mₑ": 8.2, "effective_density_of_valence_states_at_300_K_per_cm3": 5.9e+20, "valence_top_at": "zone-boundary point k = (0.5, 0.5, 0)", "distance_to_the_next_valence_band_eV": 0.15}, "ground_state": {"method": "r²SCAN", "program": "dft", "energy_above_hull_meV_per_atom": 33, "magnetic_order": "none"}, "notes_on_the_results": {"notes": ["The gap of these bands, 1.69 eV, is well under HSE06's with spin–orbit coupling, 2.82, so their edges may be other states than the real ones, or have other shapes."], "on_the_method": {"known_error": "We have no test on bands as narrow as its holes', whose masses depend strongly on the functional, and whose real carriers often hop as small polarons."}}, "run_times": {"this_property": ["r²SCAN single point with band energies (11 atoms, 48 k-points, bands at 84 k-points): 35 s on 4 vCPUs (Intel Xeon).", "r²SCAN single point with band energies, 4 runs (11 atoms, 48 k-points): from 10 s (bands at 298 k-points) to 15 s (bands at 320 k-points) on 16 vCPUs (Intel Xeon), summing to 50 s.", "BoltzTraP2, band interpolation and Boltzmann transport (11 atoms, 4 bands, 572 irreducible k-points): 9 s on 4 vCPUs (AMD EPYC).", "Together these used 16 vCPU-minutes."]}}